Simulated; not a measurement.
{"formula": "RbVO(P2O7)", "space_group": "P2_1/c", "property": "point defect", "of": {"defect": "V vacancy"}, "method": {"name": "r²SCAN supercell at one k-point, searched from several starting structures in PBEsol, corrected for its size, and set against HSE06's band edges", "program": "VASP 6.6.1, with our DFT code for the band edges and the permittivity, and pydefect 0.10.1 for the correction"}, "notes": ["Charges from +1 to −5 were calculated, in a supercell of 96 atoms whose images lie 9.4 Å apart. There, at one mean-value k-point, away from Γ, VASP relaxed 36 defect structures with PBEsol, and then, with r²SCAN, the best at each charge that the defect held. A relaxation stops, often at its first step in the second functional, once it is predicted to gain under 4 meV more in the first or 8 meV in the second, and that gain is counted. One that runs out of steps may have up to 50 meV left. The size correction (after Kumagai and Oba) uses a static permittivity of 5.5 to 11.6 by axis.", "Only the nearest neighbours are listed, so longer bonds may be left out.", "The remaining notes are on the crystal's structure and ground state.", "In our tests on thirteen oxides of pentavalent V, the gap in r²SCAN was from 13% narrower than the measured one to 30% wider, and more often wider."], "caution": "Some of these results are doubtful; see the notes after them.", "structure": {"cell": {"a": 4.694, "b": 9.078, "c": 16.617, "beta": 91.62}, "sites": [["Rb", "4e", 0.1487, 0.1654, 0.4187], ["V", "4e", 0.1033, 0.0851, 0.1656], ["P", "4e", 0.3515, 0.0879, 0.7416], ["P", "4e", 0.4077, 0.7043, 0.9002], ["O", "4e", 0.0356, 0.0229, 0.8981], ["O", "4e", 0.0958, -0.0185, 0.7415], ["O", "4e", 0.1615, 0.739, 0.3459], ["O", "4e", 0.2846, 0.253, 0.2554], ["O", "4e", 0.3501, 0.1825, 0.0922], ["O", "4e", 0.3201, 0.6427, 0.9781], ["O", "4e", 0.4141, 0.5335, 0.7003], ["O", "4e", 0.4647, 0.0686, 0.6516]], "relaxed_in": "r²SCAN", "starting_structure": "a measured one from the Crystallography Open Database"}, "values": {"stable_charges": null, "transition_levels": null, "formation_energy_with_fermi_level_at_valence_band_top_eV": null, "formation_energy_with_fermi_level_in_mid_gap_eV": null}, "ground_state": {"method": "r²SCAN", "program": "our DFT code", "energy_above_hull_meV_per_atom": 0, "magnetic_order": "none"}, "notes_on_the_results": {"notes": ["The band edges are HSE06's, by our DFT code, 3.5 eV apart. Aligned by the mean electrostatic potential, HSE06's valence-band top lies 0.79 eV below r²SCAN's, and its conduction-band bottom 0.54 eV above r²SCAN's, whose gap is 2.16 eV with the supercell's settings. Unless it is said below, a deep level stays put while those edges move, so its depth changes by that edge's shift.", "The defect's levels aren't settled, since at a charge of −2, −3 and −5 a run didn't finish or didn't settle.", "The study goes on without counting those runs of the defect, so none of the numbers below is settled. That leaves no calculated state at a charge of −2, −3 and −5, though one there may be stable. It may lie far lower, so any formation energy below may be far too high, and any charge beyond those that were calculated is a guess. As the Fermi level rises through the gap, the defect's charge goes from +1 to −1. (+1/−1) lies 1.98 eV above the valence-band top and 1.51 eV below the conduction-band bottom. It takes more than one electron at once (negative U), and there the charge 0 lies 0.16 eV higher.", "At a charge of −1, one O atom nearby moves 1.8 Å, into the empty site, and then has 2 O at 1.49 Å. At a charge of +1, one O atom nearby moves 2.1 Å, into the empty site, and then has 2 O at 1.45 to 1.49 Å, while 2 other O atoms move 1.2 to 1.3 Å, and 5 atoms have between them formed 3 O–O bonds of 1.45 to 1.49 Å.", "Formation energy, not settled: 6.82 eV with the Fermi level in mid-gap (5.08 eV at the valence-band top and 5.54 eV at the conduction-band bottom), under the conditions of growth that favour the defect most, with a chemical potential, counted from the element at 0 K, of −6.82 eV for V, in equilibrium with O₂ gas at 1000 K and 1 bar, solid RbPO₃ from the Materials Project and solid VP₂O₇ from Alexandria. Under the conditions that favour it least, it costs 1.51 eV more.", "At a charge of −1 the defect can capture a hole from the valence-band top, which frees 1.81 eV. Its luminescence isn't settled, since its levels aren't, so these numbers are only for information. The atoms then move, by 3.8 amu^½ Å in mass-weighted distance, and give 0.71 eV to phonons, so the emission peaks at 1.11 eV. Of that relaxation, 0.29 eV is the correction for the cell's size, mostly for the ions' polarisation beyond it. The motion and its forces are only those within the cell. By the forces that set off that motion, the phonons' mean energy is 66 meV, and so the Huang–Rhys factor is 11. That makes the band 0.51 eV wide at half its height in the cold, and 0.55 eV at 300 K. The two states' parabolas cross 0.43 eV up, which is the classical barrier to capture without light. Any error in HSE06's gap passes into these energies. This capture is at the level (0/−1), 1.81 eV above the valence-band top and 1.68 eV below the conduction-band bottom. That isn't among the levels above, since the state at a charge of 0 misses being stable by 0.16 eV where it comes nearest. In that state, with one unpaired electron and 65% of the atoms' spin on two O, one O atom nearby moves 1.8 Å, into the empty site, and then has 2 O at 1.49 Å, while one other O atom moves 0.9 Å.", "At a charge of +1, −2, −3 and −5 at least one starting structure didn't settle, or rearranged the whole cell, and is left out. At a charge of −3 or above, the vacancy's holes can bond the anions around it in many ways. So further starting structures brought those anions together, or moved one towards the empty site. The most promising new structures, if any, were also relaxed in r²SCAN, and count where it finds them clearly lower. A still lower one isn't ruled out.", "The remaining notes are on the crystal's structure and ground state.", "Learned potentials relaxed some other structures of this formula and put them higher, and DFT didn't calculate them, so one may still be lower."], "on_the_method": {"known_error": "This sort of defect wasn't checked systematically, but donors' levels deeper than 0.1 eV were 0.4 eV from measured ones on average, and anion vacancies' 0.6 eV; formation energies were 0.5 eV off for Schottky and Frenkel pairs, nearly all in halides, and a like calculation of neutral oxygen vacancies was 0.8 eV off."}}, "run_times": {"this_property": ["Our DFT code, r²SCAN single point (48 atoms, 16 k-points): 8 s on 16 vCPUs (AMD EPYC).", "Our DFT code, HSE06 single point (48 atoms, 20 k-points): 4.3 min on 32 vCPUs (Intel Xeon).", "Our DFT code, r²SCAN single point with band energies (48 atoms, 30 k-points, bands at 4 k-points): 14 s on 16 vCPUs (AMD EPYC).", "Our DFT code, r²SCAN DFPT Γ-point phonons, permittivity and Born charges with their ground state (48 atoms, 30 k-points, further k-points of its own for the field's response): 4.4 min on 16 vCPUs (AMD EPYC).", "pydefect, finite-size charge corrections, 21 runs: 2 to 3 s each on 4 vCPUs (AMD EPYC), summing to 59 s.", "Its runs, timed or not, include those on the perfect crystal, and any on an element, but not those behind its hull of competing phases."]}}